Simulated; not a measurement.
{"material": "amorphous Bi₃₆Si₂₆Te₃₈ oxide", "family": "optical oxide films and glasses", "design": {"base": "Te", "second": "Si", "second_percent": 26, "third": "Bi", "third_percent": 36, "fourth": null, "fourth_percent": 0}, "nominal_atomic_percent": {"Bi": 12.77, "O": 64.54, "Si": 9.22, "Te": 13.48}, "method": "One cell of this glass, which learned potentials quenched from the melt and DFT then relaxed. One cell's values scatter about the glass's. Springs kept the hot anions from pairing. So fast a quench leaves more disorder than a real glass has, and the composition may really crystallise or unmix. VASP then calculated the cells in r²SCAN+rVV10 at one k-point, without spin. A cell counts as relaxed if no force is over 0.15 eV/Å. A learned potential proposes how the ions follow a strain or a field, and directions in which it slides are pinned. That can leave one cell's modulus a fifth too high. The moduli are Voigt's averages, an upper bound. Neighbours are counted within 1.32 times the cation's usual distance to its three nearest anions, and their means are over the cations. The mean bond length averages each kind of bond's median. The formation energy is from the elements' crystals and molecules, whose runs had their own cutoff and k-meshes, with no correction. The electrons' responses are plain r²SCAN's. The spectrum is of independent electrons on a finer mesh, with the empty bands raised by HSE06's shift. Tauc's line is fitted where α is 30,000 to 200,000 per cm, and no gap is given where it ends well below the cells' lowest transitions. The index is at 633 nm, from ε∞ in a finite field, with that spectrum's dispersion.", "check_against_measurements": {"summary": "Against measurements on dense films and bulk glasses of oxides and oxynitrides, this method's mean error, and its root-mean-square error in a change, were: density 1% low and 5% (45 cases); Young's modulus 18% low and 21% (29 cases); index 1% high and 3% (34 cases); dielectric constant κ 3% low and 37% (76 cases); Tauc gap 13% low and 23% (31 cases, and 1 with no value). Over amorphous materials of all sorts, they were 1% high and 2% for 50 bond lengths, and 1% high and 13% for 53 coordination numbers. No formation energy or thermal conductivity was compared.", "properties": {"density": {"bar": "met", "least_change_taken_as_resolved": "12%"}, "Young's modulus": {"bar": "missed, with an error in a change of 21% (23% among films), against a bar of 11% and 64% for predicting no change", "least_change_taken_as_resolved": "26%"}, "refractive index": {"bar": "missed, with an error in a change of 4.1% among films, against a bar of 3.5% and 19% for predicting no change", "least_change_taken_as_resolved": "7%"}, "dielectric constant κ": {"bar": "missed, with an error in a change of 37% (45% among films), against a bar of 15% and 90% for predicting no change", "least_change_taken_as_resolved": "57%"}, "Tauc gap": {"bar": "missed, with an error in a change of 23%, against a bar of 9% and 39% for predicting no change", "least_change_taken_as_resolved": "26%"}, "mean bond length": {"bar": "missed, with an error in a change of 2.7% among films, against a bar of 2% and 22% for predicting no change", "least_change_taken_as_resolved": "4%"}, "mean coordination number": {"bar": "missed, with an error in a change of 13% (15% among films), against a bar of 10% and 69% for predicting no change", "least_change_taken_as_resolved": "17%"}}}, "atoms_in_the_cell": {"Bi": 12, "O": 62, "Si": 9, "Te": 13}, "density_g_per_cm3": 5.832, "youngs_modulus_gpa": 46.49, "mean_coordination": 4.588, "mean_bond_length_angstrom": 2.023, "formation_energy_ev_per_atom": -1.714, "bulk_modulus_gpa": 35.273, "shear_modulus_gpa": 18.155, "failures": [], "structure_from_the_learned_potential": {"cubic_cell_side_angstrom": 11.513, "positions_angstrom": {"Bi": [[5.747, 2.249, 3.975], [5.016, 1.077, 0.199], [7.014, 1.356, 8.513], [0.072, 5.051, 10.123], [10.665, 1.514, 2.303], [11.38, 9.451, 1.353], [10.095, 6.16, 1.68], [4.717, 7.613, 9.558], [1.811, 0.428, 11.134], [6.573, 6.067, 3.25], [1.333, 7.761, 7.741], [2.055, 4.485, 1.685]], "O": [[5.136, 7.078, 6.82], [1.251, 9.586, 2.982], [8.885, 9.977, 10.937], [6.31, 0.828, 2.34], [3.589, 2.444, 10.676], [8.833, 0.188, 1.408], [0.275, 0.084, 1.219], [2.407, 5.203, 6.104], [3.126, 3.75, 8.348], [0.556, 9.839, 7.557], [5.491, 9.919, 3.298], [7.976, 11.203, 7.556], [6.415, 8.928, 10.065], [7.59, 6.368, 5.188], [10.201, 9.232, 3.832], [11.047, 0.18, 3.91], [8.279, 8.426, 7.635], [6.369, 3.689, 2.343], [10.627, 6.407, 3.689], [10.986, 2.622, 4.904], [5.257, 11.375, 8.159], [3.427, 7.848, 11.213], [1.419, 9.731, 11.309], [8.999, 4.187, 5.726], [4.061, 0.419, 4.353], [1.015, 7.532, 0.982], [7.131, 2.665, 6.434], [11.36, 2.948, 9.89], [4.039, 9.44, 5.465], [4.698, 4.841, 10.059], [10.727, 7.328, 7.917], [3.665, 9.238, 8.604], [2.496, 0.051, 8.252], [8.402, 4.805, 0.001], [7.328, 0.604, 10.604], [8.967, 7.518, 10.13], [7.842, 9.329, 5.24], [3.878, 11.19, 10.398], [6.287, 6.459, 11.313], [8.255, 7.703, 3.126], [1.005, 5.361, 8.208], [3.201, 0.441, 1.234], [6.133, 11.149, 5.528], [2.109, 4.608, 10.694], [9.158, 2.116, 8.514], [4.803, 7.08, 3.915], [2.096, 2.379, 4.709], [1.083, 7.508, 9.907], [11.51, 4.679, 1.111], [3.901, 2.511, 2.744], [11.453, 0.609, 8.726], [0.796, 0.618, 6.264], [1.312, 2.483, 2.046], [6.467, 3.279, 11.302], [6.033, 4.493, 4.848], [8.779, 4.694, 2.544], [1.009, 3.076, 6.993], [0.741, 7.495, 5.469], [6.656, 10.027, 0.959], [9.937, 0.922, 10.742], [8.388, 1.979, 3.936], [1.746, 5.61, 3.492]], "Si": [[10.442, 1.724, 9.395], [1.842, 8.101, 11.208], [3.388, 3.87, 9.956], [0.969, 11.384, 7.713], [4.869, 10.57, 4.649], [3.888, 10.837, 8.796], [1.957, 4.337, 7.385], [8.675, 0.066, 11.302], [0.846, 2.155, 5.682]], "Te": [[6.846, 9.818, 6.87], [6.705, 4.917, 10.321], [2.543, 1.206, 3.112], [0.547, 5.693, 4.918], [7.632, 8.484, 11.42], [7.196, 10.681, 2.661], [0.275, 10.044, 4.522], [7.205, 4.723, 6.32], [7.95, 3.399, 1.331], [3.895, 7.437, 5.508], [9.738, 8.676, 8.783], [9.078, 7.832, 4.845], [9.104, 2.212, 5.643]]}}, "structure_relaxed_by_dft": {"cubic_cell_side_angstrom": 11.55, "positions_angstrom": {"Bi": [[5.781, 2.254, 3.997], [5.029, 1.091, 0.197], [7.037, 1.315, 8.506], [0.094, 5.103, 10.178], [10.674, 1.519, 2.302], [11.382, 9.509, 1.33], [10.141, 6.173, 1.711], [4.7, 7.64, 9.626], [1.815, 0.442, 11.164], [6.64, 6.069, 3.284], [1.328, 7.783, 7.77], [2.068, 4.472, 1.702]], "O": [[5.114, 7.165, 6.889], [1.235, 9.617, 2.97], [8.884, 10.018, 10.955], [6.348, 0.835, 2.336], [3.586, 2.457, 10.721], [8.866, 0.18, 1.401], [0.276, 0.101, 1.214], [2.417, 5.208, 6.123], [3.09, 3.748, 8.386], [0.544, 9.874, 7.582], [5.503, 9.998, 3.283], [8.008, 11.194, 7.552], [6.403, 8.976, 10.095], [7.695, 6.323, 5.211], [10.265, 9.222, 3.845], [11.039, 0.137, 3.901], [8.326, 8.461, 7.638], [6.411, 3.686, 2.378], [10.655, 6.397, 3.745], [11.009, 2.571, 4.91], [5.24, 11.425, 8.169], [3.447, 7.927, 11.323], [1.391, 9.774, 11.314], [9.05, 4.134, 5.748], [4.083, 0.445, 4.38], [0.966, 7.591, 0.976], [7.165, 2.64, 6.413], [11.372, 2.979, 9.924], [4.045, 9.491, 5.465], [4.727, 4.827, 10.049], [10.755, 7.36, 8.009], [3.644, 9.278, 8.652], [2.479, 0.052, 8.311], [8.376, 4.842, 0.036], [7.342, 0.623, 10.634], [8.969, 7.582, 10.137], [7.882, 9.313, 5.242], [3.885, 11.238, 10.442], [6.289, 6.489, 11.266], [8.333, 7.684, 3.151], [1.003, 5.39, 8.227], [3.206, 0.476, 1.255], [6.179, 11.158, 5.532], [2.135, 4.638, 10.747], [9.175, 2.116, 8.527], [4.975, 7.214, 4.012], [2.092, 2.387, 4.721], [1.158, 7.486, 9.953], [0.011, 4.691, 1.101], [3.903, 2.531, 2.772], [11.481, 0.632, 8.741], [0.814, 0.611, 6.281], [1.306, 2.473, 2.088], [6.453, 3.319, 11.387], [6.064, 4.502, 4.886], [8.806, 4.691, 2.547], [0.982, 3.096, 6.997], [0.738, 7.473, 5.507], [6.69, 10.067, 0.962], [9.961, 0.924, 10.761], [8.432, 1.97, 3.938], [1.753, 5.678, 3.481]], "Si": [[10.467, 1.744, 9.418], [1.853, 8.148, 11.265], [3.393, 3.881, 9.987], [0.961, 11.424, 7.744], [4.889, 10.624, 4.657], [3.886, 10.876, 8.833], [1.941, 4.346, 7.406], [8.694, 0.078, 11.328], [0.844, 2.15, 5.699]], "Te": [[6.896, 9.811, 6.851], [6.718, 4.909, 10.349], [2.561, 1.225, 3.13], [0.585, 5.687, 4.93], [7.634, 8.539, 11.426], [7.205, 10.723, 2.659], [0.279, 10.078, 4.505], [7.271, 4.688, 6.33], [7.963, 3.415, 1.332], [3.937, 7.504, 5.522], [9.756, 8.73, 8.804], [9.154, 7.825, 4.857], [9.144, 2.17, 5.646]]}}, "run_times": ["melt and quench on the learned potential PET-MAD-S 1.6 (with VASP's single points, to correct its pressure), 6 runs (96 to 104 atoms): 7,075 to 7,835 s each on 4 vCPUs (AMD EPYC).", "r²SCAN+rVV10 relaxation in VASP, 6 runs (96 to 104 atoms): 453 to 1,776 s each on 16 vCPUs (AMD EPYC).", "r²SCAN response to a field in VASP, 4 runs (96 to 104 atoms): 762 to 1,744 s each on 16 vCPUs (AMD EPYC, Intel Xeon).", "r²SCAN response to a field in VASP (again, by damped steps, as the Born charges had missed their sum rule), 4 runs (96 to 104 atoms): 2,423 to 3,104 s each on 16 vCPUs (AMD EPYC).", "r²SCAN+rVV10 force constants in VASP, 4 runs (96 to 104 atoms): 311 to 698 s each on 16 vCPUs (AMD EPYC, Intel Xeon).", "r²SCAN+rVV10 elastic constants in VASP, 6 runs (96 to 104 atoms): 760 to 1,118 s each on 16 vCPUs (AMD EPYC, Intel Xeon).", "HSE06 levels in VASP, 4 runs (96 to 104 atoms): 243 to 296 s each on 16 vCPUs (AMD EPYC).", "r²SCAN optical spectrum in VASP, 4 runs (96 to 104 atoms): 635 to 1,261 s each on 16 vCPUs (AMD EPYC, Intel Xeon)."]}